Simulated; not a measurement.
{"formula": "AgAl(SO4)2", "space_group": "C2/m", "property": "surface energy and band edges", "of": {"face": "(0 0 1)", "termination": "half a plane of Ag, with O at 0.77 Å beneath it as cut"}, "method": {"name": "r²SCAN on a slab, with HSE06 for the band edges that are marked so", "program": "dft", "known_error": "In our tests on ten faces, ionisation energies were on average 0.4 eV off in HSE06 and 0.8 in r²SCAN, and up to 1.1 and 1.7 too low (MgO), and seven faces' affinities 0.3 and 0.4 eV off on average, and up to 0.9 and 1.2; the surface energy is untested."}, "notes": ["The band edges are the crystal's own, and leave out the face's states in the gap.", "The cut leaves half of one plane on each side, and a face that ends in a whole plane can have very different values.", "The cut breaks 15.0 Ag–O (2.43 to 2.65 Å) bonds per nm², for the two new faces together.", "The slab is bare and stoichiometric. A learned potential (PET-OMat) chose its cut and starting positions, from which r²SCAN relaxed it, with its middle held. A reconstruction may have been missed.", "The remaining notes are on the crystal's structure and ground state.", "r²SCAN puts Cu's and Ag's filled d levels too high, so such a compound's gap is typically 0.8 to 1.5 eV too narrow, and can close."], "structure": {"cell": {"a": 7.917, "b": 5.048, "c": 7.249, "beta": 88.93}, "sites": [["Ag", "2a", 0, 0, 0], ["Al", "2c", 0, 0, 0.5], ["S", "4i", 0.3564, 0, 0.29], ["O", "4i", 0.2275, 0, 0.4394], ["O", "4i", 0.2888, 0, 0.1065], ["O", "8j", 0.0347, 0.2613, 0.6851]], "relaxed_in": "r²SCAN", "starting_structure": "a calculated one, made by putting other elements into a structure from the Materials Project or the Crystallography Open Database and relaxing it with the learned potential PET-OMat", "slab": {"atoms": 72, "thickness_A": 21.7, "surface_cell": {"a": 5.05, "b": 7.92, "gamma": 90.0}}}, "values": {"surface_energy_J_per_m2": 0.36, "ionisation_energy_eV": 5.83, "electron_affinity_eV": 1.72, "ionisation_energy_hse06_eV": 6.83, "electron_affinity_hse06_eV": 1.24, "gap_at_face_eV": 3.12, "empty_surface_states_below_conduction_bottom_eV": 0.99, "tensile_surface_stress_averaged_over_directions_N_per_m": -0.2, "outer_atoms_move_out_from_slab_middle_A": {"Ag": -0.25}}, "ground_state": {"method": "r²SCAN", "program": "dft", "energy_above_hull_meV_per_atom": 5, "magnetic_order": "none"}, "run_times": {"this_property": ["The learned potential PET-OMat, first guess at the structure, which DFT may not use (12 atoms): 9 s on 4 vCPUs (AMD EPYC).", "The learned potential PET-OMat, screening and relaxations of candidate slabs, 3 runs (at most 128 atoms): from 2.3 min (1 face) to 12 min (13 faces) on 16 vCPUs (AMD EPYC), summing to 20 min.", "r²SCAN relaxation in a fixed cell, 6 runs (cell with vacuum): from 30 s (36 atoms, 12 k-points, 9 steps) to 2.0 min (144 atoms, 4 k-points, 8 steps) on 16 vCPUs (Intel Xeon), summing to 7.3 min.", "r²SCAN single point, 7 runs (cell with vacuum): from 10 s (48 atoms, 6 k-points) to 69 s (144 atoms, 9 k-points) on 16 vCPUs, summing to 3.9 min.", "r²SCAN single point, 4 runs: from 10 s (12 atoms, 90 k-points) to 32 s (36 atoms, 6 k-points, cell with vacuum) on 4 vCPUs (Intel Xeon), summing to 90 s.", "r²SCAN single point with band energies, 3 runs (cell with vacuum): from 48 s (60 atoms, 15 k-points, bands at 29 k-points) to 2.0 min (72 atoms, 12 k-points, bands at 29 k-points) on 16 vCPUs, summing to 4.5 min.", "r²SCAN single point with band energies, 2 runs (12 atoms, 48 k-points, bands at 1 k-point): 9 s each on 4 vCPUs (Intel Xeon).", "HSE06 single point with band energies (12 atoms, 48 k-points, bands at 1 k-point): 11 s on 16 vCPUs (Intel Xeon).", "HSE06 single point, 2 runs (6 k-points, cell with vacuum): 40 s (48 atoms) and 72 s (36 atoms) on 16 vCPUs.", "Together these used 10 vCPU-hours.", "These runs were for 3 cuts of its faces together."]}}